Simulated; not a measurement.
{"formula": "BaSnO3", "space_group": "Pm-3m", "property": "sound speeds, the Debye temperature, and rough estimates of the thermal conductivity", "method": {"name": "Christoffel's equation for sound, starting from the crystal as relaxed in revPBE+D3", "program": "dft", "run_in": "revPBE+D3", "by_quantity": ["Debye temperature, longitudinal speed of sound, transverse speed of sound: revPBE+D3, from the elastic constants"], "in_general": "The elastic constants, from strained cells in the ground state's own method, give the speeds and the Debye temperature. Cahill's model gives the conductivity of a glass, and Slack's formula a rough one for the crystal, with no scattering calculated and the anharmonicity guessed from Poisson's ratio. In our test on 51 measured crystals, with r²SCAN's elastic constants, Slack's was typically off by a factor of 2.6, either way. The ground state's own program gives the stresses. Our own scripts fit the elastic constants to them, and apply the published formulas."}, "values": {"longitudinal_sound_speed_of_a_polycrystal_in_km/s": 6.09, "shear_sound_speed_of_a_polycrystal_in_km/s": 3.62, "Debye_mean_of_the_sound_speeds_in_km/s": 4.01, "highest_sound_speed_in_any_direction_in_km/s": 6.1, "lowest_sound_speed_in_any_direction_in_km/s": 3.61, "acoustic_impedance_of_a_polycrystal_in_MRayl": 42.9, "Debye_temperature_from_the_elastic_constants_in_K": 492, "least_lattice_thermal_conductivity_at_300_K_by_Cahill's_model_in_W/(m_K)": 1.08, "lattice_thermal_conductivity_at_300_K_by_Slack's_formula_in_W/(m_K)": 33.8}, "structure": {"cell": {"a": 4.153}, "sites": [["Ba", "1a", 0, 0, 0], ["Sn", "1b", 0.5, 0.5, 0.5], ["O", "3c", 0, 0.5, 0.5]], "relaxed_in": "revPBE+D3", "starting_structure": "a measured one from the Crystallography Open Database"}, "notes_on_the_results": {"notes": ["Sound, from the elastic constants by the DFT code's revPBE+D3: in a polycrystal 6.09 km/s lengthwise and 3.62 in shear, from a bulk modulus of 138 GPa, a shear modulus of 92.6 GPa and a density of 7.05 g/cm³. Its acoustic impedance is 42.9 MRayl.", "The three waves' speeds in km/s are 6.10, 3.61 and 3.61 along a. Over all directions they range from 3.61 to 6.10.", "Debye temperature: 492 K, from a mean speed of 4.01 km/s, which is over the single crystal's directions and weights the slowest waves most.", "Cahill's model gives 1.08 W/(m K) at 300 K for the conductivity that its lattice would have as a glass, which is roughly the least that it could have.", "Slack's formula gives 34 W/(m K) at 300 K, for 5 atoms in the primitive cell and a Grüneisen parameter of 1.39, which is only guessed from Poisson's ratio, 0.23. No scattering of phonons was calculated."]}, "run_times": {"this_calculation": ["revPBE+D3 relaxation in a fixed cell for the elastic constants, 2 runs (5 atoms, 686 k-points, 1 step): 10 s each on 4 vCPUs (Intel Xeon)."]}}